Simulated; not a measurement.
{"formula": "KCuAu2S2", "space_group": "C2/m", "property": "spin–orbit splittings at the band edges", "method": {"name": "r²SCAN with spin–orbit coupling", "program": "dft", "known_error": "In our tests on 11 semiconductors with no atom heavier than tellurium, r²SCAN's split-off energies were typically 5% under the measured ones (in Carrier and Wei, arXiv:cond-mat/0403409), while its gaps are usually too narrow, and its spin splittings have had only one test against measurement (Sakano et al., arXiv:1205.3005)."}, "notes": ["The bands, and so the gap, were made self-consistent with spin–orbit coupling, with no atom moved.", "The crystal has an inversion, which with time reversal keeps every level twofold, so no band's spins are split.", "Coordinates of k are in the reciprocal axes of the conventional cell.", "The remaining notes are on the crystal's structure and ground state.", "r²SCAN+rVV10 puts Cu's and Ag's filled d levels too high, so such a compound's gap is typically 0.6 to 1.1 eV too narrow, and can close.", "With spin–orbit coupling a gap in r²SCAN+rVV10 is usually too narrow, so it needn't be nearer the real one than the gap without."], "structure": {"cell": {"a": 9.182, "b": 6.039, "c": 5.219, "beta": 90.76}, "sites": [["K", "2a", 0, 0, 0], ["Cu", "2d", 0, 0.5, 0.5], ["Au", "4f", 0.25, 0.25, 0.5], ["S", "4i", 0.3377, 0, 0.1942]], "relaxed_in": "r²SCAN+rVV10", "starting_structure": "a guess, made by putting other elements into another crystal's structure, and relaxing or resizing it with learned potentials"}, "values": {"r²SCAN_gap_without_the_coupling_eV": 1.23, "r²SCAN_gap_with_the_coupling_eV": 1.1, "valence_top_at": "zone-boundary point k = (0, 0, 0.5)", "conduction_bottom_at": "Γ", "valence_spin_splitting_meV": 0, "valence_spin_splitting_coefficient_α_eV_Å": 0, "conduction_spin_splitting_meV": 0, "conduction_spin_splitting_coefficient_α_eV_Å": 0}, "ground_state": {"method": "r²SCAN+rVV10", "program": "dft", "energy_above_hull_meV_per_atom": 34, "magnetic_order": "none"}, "notes_on_the_results": {"notes": ["Without the coupling, neither edge is a threefold level that lies clear of the other bands, so no split-off energy is given."]}, "run_times": {"this_property": ["r²SCAN single point, 2 runs (6 atoms): 8 s (72 k-points) and 9 s (240 k-points) on 4 vCPUs.", "r²SCAN single point with band energies, 2 runs (6 atoms, 72 k-points): 8 s (bands at 10 k-points) and 16 s (bands at 122 k-points) on 4 vCPUs (Intel Xeon).", "r²SCAN+SOC single point with band energies (6 atoms, 72 k-points, with a search for the band edges over many further k-points): 9 s on 16 vCPUs (Intel Xeon).", "Together these used 5.1 vCPU-minutes."]}}